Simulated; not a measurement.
{"formula": "NaCmTiO4", "space_group": "P4/nmm", "property": "band gap", "method": {"name": "HSE06, without phonons or spin–orbit coupling, but for the values that name the coupling", "program": "dft", "known_error": "We have no test on such magnets, and in our tests on four magnetic dioxides of actinides HSE06 missed the measured gap by 0.3 eV on average."}, "notes": ["Whether the gap is direct is judged in the zone of the magnetic cell, which is twice as large as the crystal's primitive cell and folds its bands.", "That is with the moments along c, and is only an estimate, since a magnet's band edges may be other states in the two methods.", "The remaining notes are on the crystal's structure and ground state.", "Nearly all the compounds of Cm from which the hull is built are copies of like elements' compounds, so a missing competing phase is likelier than usual.", "r²SCAN can choose the wrong magnetic order, or give one to a crystal that really has none."], "values": {"band_gap_eV": 3.55, "gap_type": "direct", "least_direct_gap_eV": 3.55, "band_gap_with_spin_orbit_eV": 3.23}, "structure": {"origin_choice": 2, "cell": {"a": 3.72, "c": 12.943}, "sites": [["Na", "2c", 0.25, 0.25, 0.0829], ["Cm", "2c", 0.25, 0.25, 0.3923], ["Ti", "2c", 0.25, 0.25, 0.7713], ["O", "2c", 0.25, 0.25, 0.5697], ["O", "2c", 0.25, 0.25, 0.9063], ["O", "4f", 0.75, 0.25, 0.2663]], "relaxed_in": "r²SCAN", "starting_structure": "a guess, made by putting other elements into another crystal's structure, with its cell estimated from like compounds, by learned potentials and a fit to DFT's volumes"}, "ground_state": {"method": "r²SCAN", "program": "dft", "energy_above_hull_meV_per_atom": 6, "band_gap_eV": 2.08, "band_gap_with_spin_orbit_eV": 1.76, "magnetic_order": "antiferromagnetic"}, "notes_on_the_results": {"notes": ["The gap with spin–orbit coupling is HSE06's, less the 0.32 eV that the coupling takes from the gap in r²SCAN on this structure."]}, "run_times": {"this_property": ["HSE06 single point with band energies (28 atoms, 18 k-points, bands at 6 k-points, spin-polarised): 5.2 min on 16 vCPUs (Intel Xeon)."]}}